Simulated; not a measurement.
{"series": "A radical breaks one of a surface atom's bonds (the etchant: F; the atom's end groups: F₂; the atom's bonds to the solid: 2; the atom that the radical attacks: the reacting one; the kind of bond: one to the solid)", "what_changes": "the surface and its site", "about": "These values are gathered from the members' own records, and the series may have further members that aren't given here. A pair of members is compared in the methods that have both. The methods disagree on it if two put it in opposite orders, each by more than any stated margin, and it's otherwise too close to tell if one is within that margin. Signs are counted likewise. A percentage is null where the mean size is within the margin. Agreement between methods doesn't show that they're right.", "quantities": [{"quantity": "the adsorption energy, in eV", "methods_and_checks": ["Plane-wave PAW DFT on slabs in the DFT code, with no zero-point terms. A learned potential proposed the structures, r²SCAN+rVV10 converged them, and any other method is a single point on those. For five abstractions of H from silanes and germane by H or Br atoms in the gas, whose measured activation energies are 0.03 to 0.22 eV, r²SCAN+rVV10 and HSE06-D3(BJ) gave no barrier, and CCSD(T) on r²SCAN+rVV10's paths was 67% too low, so all missed our mark. The highest step of one atom's removal didn't predict the measured activation energies of eight whole etches of Si and SiO₂, and missed our mark. Three of those, all by halogens or their atoms, had a stage for which no path to a stable product was found, and the other five were off by 0.8 eV on average (about 80%). RPBE has no dispersion term, so can put a state that dispersion binds, as it does a large adsorbed molecule, far too high. The methods' agreement is therefore also counted without it. A value “on a cluster” is a hybrid's on the slab, corrected to the named method on a cluster that is cut from it, and so isn't independent of that hybrid's."], "members": [{"member": "amorphous SiO₂ with 4.1 F per nm²; site 2; (*O)₂SiF₂; bond to *O (a back bond)", "note": "Its own record lists a doubt.", "r²SCAN+rVV10": -0.43, "CCSD(T) on a cluster": 0.05, "HSE06-D3(BJ)": -0.16, "rev-vdW-DF2": -0.56, "RPBE": -0.18, "ωB97M-V on a cluster": -0.11}, {"member": "α-quartz SiO₂(0001) with 9.7 F per nm²; site 1; (*O)₂SiF₂; bond to *O (a back bond)", "note": "Its own record lists a doubt.", "r²SCAN+rVV10": -0.33, "CCSD(T) on a cluster": 0.13, "HSE06-D3(BJ)": -0.05, "rev-vdW-DF2": -0.47, "RPBE": -0.09, "ωB97M-V": -0.06}], "agreement": {"margin": 0.03, "all methods but CCSD(T) on a cluster and RPBE and ωB97M-V on a cluster": {"on_each_member's_sign": {"agree": 2, "disagree": 0}, "on_each_pair's_order": {"agree": 1, "disagree": 0}}, "all methods": {"on_each_member's_sign": {"agree": 0, "disagree": 2}, "on_each_pair's_order": {"agree": 1, "disagree": 0}}, "HSE06-D3(BJ) against r²SCAN+rVV10": {"on_each_member's_sign": {"agree": 2, "disagree": 0}, "on_each_pair's_order": {"agree": 1, "disagree": 0}, "mean_difference": 0.275, "mean_absolute_difference_as_percent_of_the_mean_size": 72.4, "mean_absolute_difference_in_changes_between_members_as_percent_of_their_mean_size": 10.0}, "rev-vdW-DF2 against r²SCAN+rVV10": {"on_each_member's_sign": {"agree": 2, "disagree": 0}, "on_each_pair's_order": {"agree": 1, "disagree": 0}, "mean_difference": -0.135, "mean_absolute_difference_as_percent_of_the_mean_size": 35.5, "mean_absolute_difference_in_changes_between_members_as_percent_of_their_mean_size": 10.0}, "CCSD(T) on a cluster against r²SCAN+rVV10": {"on_each_member's_sign": {"agree": 0, "disagree": 2}, "on_each_pair's_order": {"agree": 1, "disagree": 0}, "mean_difference": 0.47, "mean_absolute_difference_as_percent_of_the_mean_size": 123.7, "mean_absolute_difference_in_changes_between_members_as_percent_of_their_mean_size": 20.0}, "RPBE against r²SCAN+rVV10": {"on_each_member's_sign": {"agree": 2, "disagree": 0}, "on_each_pair's_order": {"agree": 1, "disagree": 0}, "mean_difference": 0.245, "mean_absolute_difference_as_percent_of_the_mean_size": 64.5, "mean_absolute_difference_in_changes_between_members_as_percent_of_their_mean_size": 10.0}}}, {"quantity": "the reaction energy, in eV", "methods_and_checks": ["Plane-wave PAW DFT on slabs in the DFT code, with no zero-point terms. A learned potential proposed the structures, r²SCAN+rVV10 converged them, and any other method is a single point on those. For five abstractions of H from silanes and germane by H or Br atoms in the gas, whose measured activation energies are 0.03 to 0.22 eV, r²SCAN+rVV10 and HSE06-D3(BJ) gave no barrier, and CCSD(T) on r²SCAN+rVV10's paths was 67% too low, so all missed our mark. The highest step of one atom's removal didn't predict the measured activation energies of eight whole etches of Si and SiO₂, and missed our mark. Three of those, all by halogens or their atoms, had a stage for which no path to a stable product was found, and the other five were off by 0.8 eV on average (about 80%). RPBE has no dispersion term, so can put a state that dispersion binds, as it does a large adsorbed molecule, far too high. The methods' agreement is therefore also counted without it. A value “on a cluster” is a hybrid's on the slab, corrected to the named method on a cluster that is cut from it, and so isn't independent of that hybrid's."], "members": [{"member": "amorphous SiO₂ with 4.1 F per nm²; site 2; (*O)₂SiF₂; bond to *O (a back bond)", "note": "Its own record lists a doubt. It's to the lowest product found, which is at another bond or site than the path. The path's own is -0.58 eV in r²SCAN+rVV10.", "r²SCAN+rVV10": -0.86, "CCSD(T) on a cluster": -0.69, "HSE06-D3(BJ)": -0.76, "rev-vdW-DF2": -1.06, "RPBE": -1.18, "ωB97M-V on a cluster": -0.76}, {"member": "α-quartz SiO₂(0001) with 9.7 F per nm²; site 1; (*O)₂SiF₂; bond to *O (a back bond)", "note": "Its own record lists a doubt.", "r²SCAN+rVV10": -0.95, "CCSD(T) on a cluster": -0.66, "HSE06-D3(BJ)": -0.68, "rev-vdW-DF2": -1.04, "RPBE": -0.8, "ωB97M-V": -0.74}], "agreement": {"margin": 0.03, "all methods but CCSD(T) on a cluster and RPBE and ωB97M-V on a cluster": {"on_each_member's_sign": {"agree": 2, "disagree": 0}, "on_each_pair's_order": {"agree": 0, "disagree": 1}}, "all methods": {"on_each_member's_sign": {"agree": 2, "disagree": 0}, "on_each_pair's_order": {"agree": 0, "disagree": 1}}, "HSE06-D3(BJ) against r²SCAN+rVV10": {"on_each_member's_sign": {"agree": 2, "disagree": 0}, "on_each_pair's_order": {"agree": 0, "disagree": 1}, "mean_difference": 0.185, "mean_absolute_difference_as_percent_of_the_mean_size": 20.4, "mean_absolute_difference_in_changes_between_members_as_percent_of_their_mean_size": 188.9}, "rev-vdW-DF2 against r²SCAN+rVV10": {"on_each_member's_sign": {"agree": 2, "disagree": 0}, "on_each_pair's_order": {"agree": 0, "disagree": 0, "too_close_to_tell": 1}, "mean_difference": -0.145, "mean_absolute_difference_as_percent_of_the_mean_size": 16.0, "mean_absolute_difference_in_changes_between_members_as_percent_of_their_mean_size": 122.2}, "CCSD(T) on a cluster against r²SCAN+rVV10": {"on_each_member's_sign": {"agree": 2, "disagree": 0}, "on_each_pair's_order": {"agree": 0, "disagree": 0, "too_close_to_tell": 1}, "mean_difference": 0.23, "mean_absolute_difference_as_percent_of_the_mean_size": 25.4, "mean_absolute_difference_in_changes_between_members_as_percent_of_their_mean_size": 133.3}, "RPBE against r²SCAN+rVV10": {"on_each_member's_sign": {"agree": 2, "disagree": 0}, "on_each_pair's_order": {"agree": 0, "disagree": 1}, "mean_difference": -0.085, "mean_absolute_difference_as_percent_of_the_mean_size": 26.0, "mean_absolute_difference_in_changes_between_members_as_percent_of_their_mean_size": 522.2}}}]}